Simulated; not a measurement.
{"formula": "C5H5BF4KNO", "space_group": "Pbcm", "property": "orbital make-up of the electronic states", "method": {"name": "r²SCAN+rVV10, with Löwdin's projections of the states", "program": "our DFT code", "known_error": "In our tests on 61 crystals, our DFT code and VASP agreed within 0.05 eV on a centre and 1 point on a share nine times in ten, but another choice of orbitals often changes a share by 10 to 60% of itself, and typically moves a centre by 0.1 eV, or by 0.3 for an early metal's d and 0.7 for a metal's p."}, "notes": ["Our DFT code projects the states on free atoms' orbitals, made orthogonal by Löwdin's method, and our own script averages over energy, so counts and shares are approximate.", "A shell's centre is the mean energy of the middle 80% of its filled states, over all its element's atoms, and its marks are the means around their 10% and 90% points. Its count includes its share of the bonds, so a formally empty shell has one too.", "What a shell has below the lowest energy that is counted, as in the 2s bands of N, O and F, is left out, so its count can be short.", "Energies are from the valence-band top, and states are counted down to −12 eV, or −17 for K 3p. A shell may have gaps between its marks, so its centre is a mean and needn't be a level. Weight in a distant band can pull a mark far out, and the centre too.", "The shares of the highest filled and the lowest empty state are means over any states that are degenerate with them. Those within 0.3 eV can differ, since a flatter band nearby can outweigh that state.", "The rest of the states lies in shells that aren't named, such as most elements' outer s, or in no orbital, as between the atoms. Most metals' empty p shells aren't projected on, so their neighbours' counts and shares take in part of that weight.", "The remaining notes are on the crystal's structure and ground state.", "The gap in r²SCAN+rVV10 is typically 20 to 30% too narrow, by our tests."], "structure": {"cell": {"a": 8.5, "b": 13.686, "c": 6.859}, "sites": [["K", "4d", 0.027, 0.19, 0.25], ["B", "4d", 0.1729, 0.425, 0.25], ["C", "4d", 0.3165, 0.9701, 0.25], ["C", "4d", 0.3592, 0.4469, 0.25], ["C", "4d", 0.4231, 0.5408, 0.25], ["C", "4d", 0.4152, 0.0502, 0.25], ["C", "4d", 0.4662, 0.3697, 0.25], ["O", "4c", 0.7963, 0.25, 0], ["N", "4d", 0.3771, 0.8799, 0.25], ["H", "4d", 0.1893, 0.978, 0.25], ["H", "4d", 0.3487, 0.6053, 0.25], ["H", "4d", 0.4243, 0.2948, 0.25], ["H", "8e", 0.2717, 0.7096, 0.5818], ["F", "4d", 0.0836, 0.5112, 0.25], ["F", "4d", 0.3503, 0.1403, 0.25], ["F", "8e", 0.1297, 0.1323, 0.5851]], "relaxed_in": "r²SCAN+rVV10", "starting_structure": "a measured one from the Crystallography Open Database"}, "values": {"filled_shells": {"K 3p": {"electrons_per_atom": 6.0, "centre_eV": -11.02, "lower_mark_eV": -11.1, "upper_mark_eV": -10.8}, "B 2p": {"electrons_per_atom": 1.0, "centre_eV": -5.52, "lower_mark_eV": -7.9, "upper_mark_eV": -2.3}, "C 2p": {"electrons_per_atom": 2.7, "centre_eV": -4.44, "lower_mark_eV": -9.5, "upper_mark_eV": -0.5}, "O 2p": {"electrons_per_atom": 5.1, "centre_eV": -3.37, "lower_mark_eV": -7.2, "upper_mark_eV": -1.2}, "N 2p": {"electrons_per_atom": 3.6, "centre_eV": -3.52, "lower_mark_eV": -8.9, "upper_mark_eV": -0.5}, "H 1s": {"electrons_per_atom": 0.6, "centre_eV": -5.77, "lower_mark_eV": -9.1, "upper_mark_eV": -2.7}, "F 2p": {"electrons_per_atom": 5.5, "centre_eV": -4.35, "lower_mark_eV": -7.3, "upper_mark_eV": -2.4}}, "shares_within_0.3_eV_of_the_valence_band_top_percent": {"C 2p": 92, "F 2p": 7, "the rest": 1}, "shares_within_0.3_eV_of_the_conduction_band_bottom_percent": {"C 2p": 68, "N 2p": 24, "H 1s": 1, "O 2p": 1, "F 2p": 1, "B 2p": 1, "the rest": 5}, "shares_of_the_highest_filled_state_percent": {"C 2p": 94, "F 2p": 6}, "shares_of_the_lowest_empty_state_percent": {"C 2p": 70, "N 2p": 20, "H 1s": 2, "B 2p": 1, "F 2p": 1, "O 2p": 1, "the rest": 5}}, "ground_state": {"method": "r²SCAN+rVV10", "program": "our DFT code", "energy_above_hull_meV_per_atom": 268, "magnetic_order": "none"}, "notes_on_the_results": {"notes": ["The highest energy at which K 3p holds most of the states is −10.84 eV, and the next band begins 0.20 eV above that."]}, "run_times": {"this_property": ["Our DFT code, r²SCAN+rVV10 single point with density of states (72 atoms, 36 k-points, 224-point k-mesh for the density of states): 2.0 min on 16 vCPUs (AMD EPYC)."]}}